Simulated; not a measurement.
{"formula": "Y4NiGa12", "space_group": "Im-3m", "property": "electric field gradients and quadrupole couplings", "method": {"name": "r²SCAN", "program": "dft", "known_error": "In our tests on 74 crystals, 83 quadrupole couplings of various elements lay typically 10% from the measured ones, and within 25% four times in five, though small ones can be far off."}, "caution": "Some of these results are doubtful; see the notes after them.", "values": {"sites": null}, "structure": {"cell": {"a": 8.527}, "sites": [["Y", "8c", 0.25, 0.25, 0.25], ["Ni", "2a", 0, 0, 0], ["Ga", "12d", 0.25, 0, 0.5], ["Ga", "12e", 0.2881, 0, 0]], "relaxed_in": "r²SCAN", "starting_structure": "a calculated one from the Alexandria database"}, "ground_state": {"method": "r²SCAN", "program": "dft", "energy_above_hull_meV_per_atom": 30, "magnetic_order": "none"}, "notes_on_the_results": {"notes": ["The gradients are for atoms at rest. Vzz is the tensor's principal value of largest size, in 10²¹ V/m², and η its asymmetry. C_Q is the size of eQVzz/h, for ⁶⁹Ga, which has spin 3/2 and Q = +171 mb (Stone, IAEA, INDC(NDS)-0833, 2021). A site's number counts its element's sites in the structure's order. None is given as a value, since a gradient at Ga didn't settle.", "At Ga1, Vzz = +6.36 along ⟨100⟩ and η = 0, so ⁶⁹Ga has C_Q = 26.3 MHz and its NQR line at 13.1 MHz.", "The gradient at Ga2 didn't settle, since its Vzz of about +0.12 changes by 0.24 on a coarser mesh of k-points.", "By Löwdin's projections, Ga1's p orbital along the axis of Vzz holds 0.58 electrons, and the two across it 0.74 each on average. These counts move charge from anions to cations, so they compare only between sites with like neighbours, and to about 0.03 electron. In our tests an imbalance of under 0.2 electron followed the gradient poorly.", "Vzz at other sites: Y +3.93, Ni 0 by symmetry.", "At another element's site that isn't called unsure, a coarser mesh of k-points may change the gradient by up to a quarter, or by 0.04 × 10²¹ V/m² where it is small."]}, "run_times": {"this_property": ["r²SCAN single point with electric field gradients (17 atoms, 9×9×9 k-mesh): 13 s on 16 vCPUs (AMD EPYC).", "r²SCAN single point with electric field gradients (17 atoms, 7×7×7 k-mesh): 17 s on 4 vCPUs (AMD EPYC).", "r²SCAN single point (17 atoms, 7×7×7 k-mesh): 18 s on 4 vCPUs (AMD EPYC).", "Together these used 5.8 vCPU-minutes."]}}